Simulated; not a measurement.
{"formula": "ZnMnCr4S8", "space_group": "F-43m", "property": "band gap and magnetic moments under pressure", "method": {"name": "r²SCAN, from cells of slightly less and more volume with the shape and atoms relaxed, at 0 K", "program": "dft", "known_error": "In our tests of r²SCAN on nine mostly stiff crystals without moments, the gap's dE/d ln V was on average 1.0 eV from the measured one and its dE/dP 7 meV per GPa, though a soft crystal's error per GPa can be many times that, and those tests say nothing of a magnet's slopes."}, "notes": ["The remaining notes are on the crystal's structure and ground state.", "r²SCAN can choose the wrong magnetic order, or give one to a crystal that really has none."], "caution": "The crystal's structure or ground state is in some doubt; see the notes after the results.", "structure": {"cell": {"a": 10.045}, "sites": [["Zn", "4a", 0, 0, 0], ["Mn", "4c", 0.25, 0.25, 0.25], ["Cr", "16e", 0.6246, 0.6246, 0.6246], ["S", "16e", 0.3861, 0.3861, 0.3861], ["S", "16e", 0.8651, 0.8651, 0.8651]], "relaxed_in": "r²SCAN", "starting_structure": "a calculated one from the Materials Project"}, "values": {"gap_slope_with_pressure_meV_per_GPa": -47.9, "gap_slope_with_log_volume_eV": 4.35, "least_direct_gap_slope_with_log_volume_eV": 4.35, "log_moment_slope_with_log_volume": 0.43, "hydrostatic_bulk_modulus_GPa": 90.7}, "ground_state": {"method": "r²SCAN", "program": "dft", "energy_above_hull_meV_per_atom": 1, "band_gap_eV": 0.99, "magnetic_order": "ferrimagnetic"}, "notes_on_the_results": {"notes": ["With 2% less and more volume (steps of 0.02 in ln V), and the shape and atoms relaxed, in the same magnetic order, the pressure changes by +1.89 and −1.74 GPa, which is a bulk modulus of 90.7 GPa.", "The r²SCAN gap changes by −89 meV when squeezed and by +84 meV when stretched, so dE/d ln V is 4.35 eV and dE/dP is −47.9 meV per GPa.", "The gap stays direct, so the least direct gap has nearly the same slope.", "The integral of the spin density's size, which is 1.27 μB per atom, changes by −0.86% when squeezed and by +0.86% when stretched, so d ln m/d ln V is 0.43. The net moment doesn't change.", "The remaining notes are on the crystal's structure and ground state.", "Without a U, the gap in r²SCAN of a compound with moments on an open d shell can be several times too narrow."]}, "run_times": {"this_property": ["r²SCAN relaxation in a fixed cell, 3 runs (14 atoms, 6×6×6 k-mesh, spin-polarised): from 15 s (2 steps) to 19 s (3 steps) on 16 vCPUs (AMD EPYC), summing to 53 s.", "r²SCAN single point with band energies, 3 runs (14 atoms, 6×6×6 k-mesh, bands at 9 k-points, spin-polarised): 25 to 28 s each on 4 vCPUs (AMD EPYC), summing to 80 s.", "Together these used 19 vCPU-minutes."]}}